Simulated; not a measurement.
{"defect": "Al in place of In", "passivant": "F", "place": "3.0 Å into the amorphous In₂O₃ from interface 1, amorphous In₂O₃ under amorphous HfO₂", "stack": "amorphous HfO₂ on amorphous In₂O₃", "series": ["F beside Al on the In site of amorphous In₂O₃ in a stack of amorphous HfO₂ on amorphous In₂O₃, by its depth at interface 1, amorphous In₂O₃ under amorphous HfO₂"], "model": "The clean cell has 250 atoms and is 11.0 × 11.0 Å in the plane. It repeats 14 Å of amorphous In₂O₃ and 12 Å of amorphous HfO₂, with no vacuum. The periodic stack has 14 Å of amorphous In₂O₃ and 12 Å of amorphous HfO₂, with two abrupt interfaces and no hydrogen. Both glasses were melted and quenched together, with walls to keep their cations from mixing, on the learned potential NEP89, and then annealed on the learned potential PET-MAD, while a restraint kept the layers from polarising along the normal. This one was chosen from 8 that r²SCAN relaxed, by their energies, gaps, built-in fields and odd coordinations. r²SCAN aged it by keeping whichever of 420 local disturbances lowered it without ordering the glass further, and relaxed its atoms and its period at a fixed area. It is one model of many possible local structures.", "method": "Plane-wave PAW DFT in our DFT code, with waves that fade out about a cutoff of 510 eV and end at 561, the one k-point (¼, ¼, ¼) and 0.01 eV of Gaussian smearing. The meta-GGA r²SCAN and the screened hybrid HSE06 each relaxed all the atoms, at a fixed lattice. The learned potential PET-MAD, which knows no charge, relaxed 44 starts of the bare defect and 92 with the passivant, and proposed their forms. Rough neutral single points, and then the relaxed states' orbitals, suggested which charges could be stable with the Fermi level between about -0.3 and 2.3 eV on HSE06's scale below. No charge past ±4 was tried, nor past ±2 in a cell that differs from the clean one only by an O atom or an added H. r²SCAN relaxed the likeliest forms, and any that were built by rule, with the charge +4, +3, +2, +1, 0 or −1 when bare and +2, +1, 0 or −1 with the passivant. In each charge that the bare defect or the passivated one held, it also relaxed any new form among the lowest two that another learned potential found from those forms and 32 or more distortions. For the bare and the passivated defect that search had two rounds, whose starts and forms are counted together, repeats included. The second had more and other distortions, and handed up to twice as many forms to r²SCAN. HSE06 relaxed the lowest of them, and further starts. Each charge's lowest state was then solved again with a free spin and a search for lower electronic states. A charge counts only if it stays at the defect, and its periodic images are removed by this study's own solution of Komsa and Pasquarello's model for layered dielectrics. The single points are only of the charges that HSE06 holds. So small a cell can't show a shallow level. A layer's band edges are calculated apart, in the same functional on a k-mesh, and lined up by the potential at its inner atoms. They are the bulk material's, and lack a thin layer's confinement, though a monolayer's are those of the lone sheet. A crystal's have r²SCAN's shift from spin–orbit coupling, which nothing else has, and a glass's lie in the tails of its bands. No energy has vibrations or temperature.", "known_errors": "Against 10 measured activation energies of H₂'s reaction with dangling bonds and of the H's loss, with zero-point terms, HSE06 was 0.35 eV off on average (16% of their size). That missed our marks, but beat predicting no change between like cases. The others' mean misses were: HISS 0.36 eV (17%), r²SCAN 0.39 eV (18%). At the Si and Ge of a channel, its barriers counted from H₂ in the gas were on average 0.33 eV too low (21%), and its energies to free an H atom 0.48 eV too high (18%). Some of the measured barriers count from H₂ dissolved in the oxide, which could move that first error by 0.1 eV (6%) either way. Those are all in Si, SiGe, SiC or SiO₂, and no other material's, passivant's or step's energy was checked. r²SCAN's anharmonic X–H stretches were on average 2.6% from 12 measured ones, some of them on free surfaces. That failed our check, as it did no better between like cases than predicting no change. Against 10 measured levels of dangling bonds at Si and SiC under SiO₂, HSE06 was 0.58 eV off on average (28% of the gap). That failed our check, as it did no better between like cases than predicting no change. On Si its +1/0 levels were on average 0.31 eV too low (28%), and its 0/−1 levels 0.13 eV too high (12%). On SiC those of a C adatom over a second-layer C, which may not be the measured centre, were 2.01 eV too high (62%). Against 46 measured levels of main-group defects in bulk crystals, placed in the middle of such stacks' channels, HSE06 gave a value for 43, and was 0.13 eV off on average (7% of the gap). That missed our marks, but beat predicting no change between like cases. Against 24 measured levels of transition metals placed likewise, HSE06 was 0.18 eV off on average (13% of the gap). That passed our check. Against 9 measured levels in insulators, which are less surely assigned, HSE06 gave a value for 7, and was 0.54 eV off on average (8% of the insulator's calculated gap), mostly too low. That missed our marks, but beat predicting no change between like cases. Against 36 measured valence offsets at insulators, HSE06 was 0.73 eV off on average (36% of their size), mostly too low. That missed our marks, but beat predicting no change between like cases. HSE06's isotropic hyperfine couplings were a median of 22% from 9 measured ones. That missed our marks, but beat predicting no change between like cases. A 4×4 k-mesh moved r²SCAN's formation energies of seven defects by up to 0.03 eV (about 1%) in a stack on Si that is 12 Å wide, and a Si vacancy's by 0.18 eV (about 5%) in one of 11 Å. The search for forms had one round unless the method says two, and it can miss a lower one, above all in a glass. After one round, a harder search put some charge over 0.1 eV lower in r²SCAN in 18 of 70 random defects, by 0.55 eV on average (19% of those formation energies) and up to 1.3. After two, a third round did so in 8 of 50 others, by 0.47 eV on average (23% of those formation energies) and up to 1.0. A state with fewer than two unpaired electrons had our DFT code's light search for lower electronic states, and its standard one lowered none of 180 such states. In 139 defects, VASP's r²SCAN levels on the same structures differed by 0.02 eV on average (0.8% of the first layer's HSE06 gap). In 73 cases drawn at random, a wider search from another seed found a passivated form over 0.1 eV lower in r²SCAN for 21, by up to 3.44 eV (74% of its binding energy). In 69 cases, VASP's r²SCAN binding energy on the same structures differed by 0.03 eV on average (0.5%).", "notes": ["The lone interstitial: In HSE06's charge −1 it brings the new bonds In3–F251, In5–F251, In12–F251, In28–O125 and In51–O61. Charge +1 is lower in part of the gap, with holes in a new bond between two of the stack's anions beside the F. At the valence edge only the ion is used, since such a glass can trap holes in that way by itself.", "Bare: In HSE06's charge +2 the stack's own anions have bonded to each other (O107–O197), which takes two holes. A level that makes such a bond may be the stack's own, and the search reaches it beside only some defects.", "Bare: A level within about 1 eV of an edge of amorphous In₂O₃ may be that of a carrier which the glass traps by itself, beside the defect.", "Bare: At a level outside the gap of amorphous In₂O₃, one of the two charges would in time give its carrier to those bands. It stays at the defect here, since this thin cell's gap is wider or its own atoms hold it.", "With the passivant: In charge +1 the atoms ended in different forms in HSE06 and r²SCAN, so part of their difference is one of structure.", "With the passivant: In HSE06's charge −1 the stack has rebonded well beyond the defect, and an atom over 5 Å away has moved by over 1 Å. Its energy and levels include that rearrangement.", "With the passivant: In HSE06's charge +1 the stack's own anions have bonded to each other (O61–O111), which takes two holes. A level that makes such a bond may be the stack's own, and the search reaches it beside only some defects.", "With the passivant: A level within about 1 eV of an edge of amorphous In₂O₃ may be that of a carrier which the glass traps by itself, beside the defect.", "The interstitial F that some binding energies count from isn't at the named place in every charge. In HSE06 its charge −1 lies 3.2 Å into the amorphous In₂O₃."], "conventions": "Edges, levels and orbitals count from each functional's own valence edge of amorphous In₂O₃, where that layer comes nearest to the bare defect, though a lone interstitial inside that layer counts from the edge at its own place. A built-in field makes that edge vary with depth, which moves any energy that changes the charge. A binding energy is what it takes to remove the passivant, and a reaction energy is negative where passivation gives energy off. An energy at an edge or at mid-gap has the Fermi level there in amorphous In₂O₃, and each defect in its lowest held charge. Atoms keep their numbers in the clean stack, added ones follow those, and z runs across the layers. Each near atom is at its periodic image nearest the defect, so a bond may cross the cell's edge. An IAO charge is an atom's charge in our DFT code's intrinsic atomic orbitals.", "band_edges_eV": {"HSE06": {"amorphous In₂O₃": {"valence": 0.0, "conduction": 2.04}, "amorphous HfO₂": {"valence": -0.25, "conduction": 5.3}}, "HISS": {"amorphous In₂O₃": {"valence": 0.0, "conduction": 2.96}, "amorphous HfO₂": {"valence": -0.27, "conduction": 6.08}}, "TASK": {"amorphous In₂O₃": {"valence": 0.0, "conduction": 2.02}, "amorphous HfO₂": {"valence": -0.25, "conduction": 5.07}}, "r²SCAN": {"amorphous In₂O₃": {"valence": 0.0, "conduction": 1.12}, "amorphous HfO₂": {"valence": -0.24, "conduction": 4.2}}}, "binding_energy_eV": {"against a free F atom": {"with both in charge +1": {"HSE06": 3.83, "HISS": 4.03, "r²SCAN": 3.99}, "with both in charge 0": {"HSE06": 2.96, "HISS": 2.92, "r²SCAN": 3.45}, "at the valence edge": {"HSE06": 1.63, "r²SCAN": 2.85}, "at mid-gap": {"HSE06": 2.65, "HISS": 2.78, "r²SCAN": 3.5}, "at the conduction edge": {"HSE06": 4.14, "HISS": 4.56, "r²SCAN": 4.41}}}, "reaction_energy_at_mid-gap_eV": {"exchanging atoms with F₂ molecules": {"HSE06": -1.87, "HISS": -2.14, "r²SCAN": -2.64}}, "effect on the gap of amorphous In₂O₃": {"bare, it has a deep level in the gap; with the passivant, it has a deep level in the gap": ["HSE06", "HISS", "TASK", "r²SCAN"]}, "lowest_held_charges_as_the_Fermi_level_rises_through_that_gap": {"bare": {"HSE06": ["+2", "0"], "HISS": ["+2", "0"], "TASK": ["+2", "0"], "r²SCAN": ["+2", "0"]}, "passivated": {"HSE06": ["+1", "−1"], "HISS": ["+1", "−1"], "TASK": ["+1", "−1"], "r²SCAN": ["+1", "−1"]}}, "charge_transition_levels_eV": {"bare": {"+2/+1, which are never the lowest together in HSE06": {"HSE06": 2.2, "HISS": 2.72, "TASK": 1.14, "r²SCAN": 1.14}, "+2/0": {"HSE06": 1.58, "HISS": 2.05, "TASK": 0.77, "r²SCAN": 0.74}, "+1/0, which are never the lowest together in HSE06": {"HSE06": 0.96, "HISS": 1.37, "TASK": 0.4, "r²SCAN": 0.33}}, "passivated": {"+1/0, which are never the lowest together in HSE06": {"HSE06": 1.83, "HISS": 2.48, "TASK": 0.67, "r²SCAN": 0.87}, "+1/−1": {"HSE06": 1.34, "HISS": 1.9, "TASK": 0.16, "r²SCAN": 0.52}, "0/−1, which are never the lowest together in HSE06": {"HSE06": 0.86, "HISS": 1.33, "TASK": -0.35, "r²SCAN": 0.17}}}, "agreement_of_the_functionals": {"spread_of_the_binding_energy_at_mid-gap": "0.85 eV, or 32% of HSE06's binding energy", "all_give_the_reaction_with_the_elements_one_sign": true}, "bare_at_mid-gap_in_HSE06": [{"charge": "+2", "net_spin_moment_mu_B": 0, "atoms": [{"atom": "Al251", "bonds_angstrom": {"O111": 1.758, "O61": 1.792, "O220": 1.8, "O130": 1.811}, "bond_angles_degrees": [88.8, 106.5, 108.5, 112.4, 116.0, 124.3], "iao_charge": 1.28}, {"atom": "In5", "bonds_angstrom": {"O202": 2.002, "O173": 2.017, "O61": 2.063, "O128": 2.105}, "bond_angles_degrees": [87.4, 87.8, 100.0, 123.8, 128.3, 132.2], "iao_charge": 1.24, "iao_charge_in_the_clean_stack": 1.2}, {"atom": "O239", "bonds_angstrom": {"In11": 2.028, "In8": 2.116, "In44": 2.15}, "bond_angles_degrees": [87.7, 126.1, 127.2], "iao_charge": -0.83, "iao_charge_in_the_clean_stack": -0.82}, {"atom": "In7", "bonds_angstrom": {"O85": 2.107, "O115": 2.122, "O84": 2.123, "O121": 2.222, "O88": 2.223}, "iao_charge": 1.27, "iao_charge_in_the_clean_stack": 1.23}, {"atom": "O61", "bonds_angstrom": {"Al251": 1.792, "In5": 2.063, "In24": 2.232}, "bond_angles_degrees": [91.2, 128.7, 139.8], "iao_charge": -0.86, "iao_charge_in_the_clean_stack": -0.83}, {"atom": "In23", "bonds_angstrom": {"O109": 2.13, "O96": 2.183, "O73": 2.186, "O117": 2.188, "O127": 2.206}, "iao_charge": 1.25, "iao_charge_in_the_clean_stack": 1.23}, {"atom": "O111", "bonds_angstrom": {"Al251": 1.758, "In51": 2.059, "In15": 2.438}, "bond_angles_degrees": [101.3, 112.2, 130.5], "iao_charge": -0.87, "iao_charge_in_the_clean_stack": -0.82}, {"atom": "In46", "bonds_angstrom": {"O120": 2.062, "O97": 2.067, "O57": 2.106, "O64": 2.109, "O226": 2.163}, "iao_charge": 1.23, "iao_charge_in_the_clean_stack": 1.23}], "new_bonds_angstrom": {"O61–Al251": 1.79, "O107–O197": 1.45, "O111–Al251": 1.76, "O130–Al251": 1.81, "O220–Al251": 1.8}, "broken_bonds_angstrom": {"In5–O239": 3.38, "In7–O61": 3.86, "In23–O111": 2.7, "In46–O225": 3.03, "O113–Hf142": 2.84, "O129–Hf131": 3.21, "Hf169–O183": 3.24}, "largest_move_of_a_host_atom_angstrom": {"within 5 Å": 1.36, "beyond": 0.6}, "included_correction_for_periodic_images_eV": 0.11}], "passivated_in_HSE06": [{"charge": "+1", "net_spin_moment_mu_B": 0, "atoms": [{"atom": "Al251", "bonds_angstrom": {"O130": 1.714, "O107": 1.765, "O87": 1.776, "O111": 1.853}, "bond_angles_degrees": [96.4, 104.8, 109.7, 110.6, 110.7, 123.7], "iao_charge": 1.29}, {"atom": "F252", "bonds_angstrom": {"In5": 2.139, "In3": 2.19}, "bond_angles_degrees": [117.0]}, {"atom": "In5", "bonds_angstrom": {"O173": 2.046, "O202": 2.079, "F252": 2.139, "O61": 2.186, "O128": 2.223, "O107": 2.316}, "iao_charge": 1.29, "iao_charge_in_the_clean_stack": 1.2}, {"atom": "O239", "bonds_angstrom": {"In11": 2.011, "In8": 2.046, "In44": 2.136}, "bond_angles_degrees": [93.6, 124.6, 128.9], "iao_charge": -0.83, "iao_charge_in_the_clean_stack": -0.82}, {"atom": "In8", "bonds_angstrom": {"O57": 2.006, "O239": 2.046, "O79": 2.161, "O115": 2.169, "O112": 2.404}, "iao_charge": 1.22, "iao_charge_in_the_clean_stack": 1.21}, {"atom": "O96", "bonds_angstrom": {"In44": 2.114, "In15": 2.133, "In23": 2.145}, "bond_angles_degrees": [99.6, 120.6, 121.4], "iao_charge": -0.83, "iao_charge_in_the_clean_stack": -0.81}, {"atom": "In13", "bonds_angstrom": {"O60": 2.052, "O185": 2.055, "O56": 2.156, "O84": 2.159, "O174": 2.261}, "iao_charge": 1.19, "iao_charge_in_the_clean_stack": 1.19}, {"atom": "O90", "bonds_angstrom": {"In1": 2.071, "In38": 2.137, "Hf146": 2.179}, "bond_angles_degrees": [104.3, 111.3, 111.7], "iao_charge": -0.82, "iao_charge_in_the_clean_stack": -0.81}], "new_bonds_angstrom": {"In3–F252": 2.19, "In5–O107": 2.32, "In5–F252": 2.14, "In13–O174": 2.26, "In17–O220": 2.41, "In24–O197": 2.34, "In29–O91": 2.17, "O61–O111": 1.46, "O87–Al251": 1.78, "O107–Al251": 1.77, "O111–Al251": 1.85, "O130–Al251": 1.71, "Hf139–O220": 2.25}, "broken_bonds_angstrom": {"In5–O239": 3.98, "In8–O96": 2.81, "In13–O90": 2.99, "In18–O91": 3.27, "In23–O111": 3.48, "In24–O61": 3.19, "In29–O130": 3.64, "O129–Hf131": 3.19, "Hf139–O224": 3.03, "Hf166–O197": 3.3, "Hf169–O183": 3.48}, "largest_move_of_a_host_atom_angstrom": {"within 5 Å": 1.84, "beyond": 0.77}, "included_correction_for_periodic_images_eV": 0.05, "near_atoms_angstrom": {"F252": [-1.29, 0.62, -0.25], "Al251": [1.33, -0.75, 0.42], "O107": [0.68, 0.36, 1.63], "O111": [1.39, 0.06, -1.24], "In5": [0.1, 2.15, 0.28], "O130": [0.36, -2.16, 0.37], "O61": [1.91, 1.17, -0.45], "O128": [-0.21, 2.51, -1.89], "O220": [-2.26, 1.91], "In3": [-3.09, 0.97], "O237": [-1.78, 1.2, 2.49], "O87": [3.0, -1.34, 0.42], "In24": [2.09, 1.61, 2.71], "O173": [-1.44, 3.5, 0.39], "O202": [1.46, 3.21, 1.45], "In30": [-2.38, 2.92, -1.37], "In15": [3.38, -1.24, -1.82], "In44": [1.02, -3.86, -0.71], "O226": [-3.29, -0.7, -2.32], "O96": [2.08, -2.87, -2.26], "O217": [-3.82, 1.69, -0.53], "O84": [3.84, 1.85, 1.25], "In23": [1.06, -2.07, -3.97], "In11": [1.0, 4.05, -2.82], "O112": [2.7, -4.27, 0.53], "O185": [-4.79, 0.82, 2.4], "In38": [-1.71, 4.76, 1.95], "O174": [3.86, 1.14, 3.88], "O239": [1.8, 5.3, -1.46], "O115": [4.23, 4.34], "O90": [-3.84, 4.64, 1.85], "In13": [5.2, 2.57, 2.76], "In8": [3.73, -5.02, -1.51], "O57": [5.34, -3.99, -0.91], "O60": [4.32, 4.41, 2.96], "O56": [-4.43, 3.44, 4.18], "In1": [-4.59, -5.3, 0.24], "O79": [4.65, -5.28, -3.44], "Hf146": [-4.77, -5.43, 3.59]}}, {"charge": "0", "net_spin_moment_mu_B": 1, "atoms": [{"atom": "Al251", "bonds_angstrom": {"O130": 1.776, "O111": 1.807, "O107": 1.813, "O87": 1.826, "O61": 2.008}, "iao_charge": 1.24}, {"atom": "F252", "bonds_angstrom": {"In5": 2.162, "In3": 2.181}, "bond_angles_degrees": [119.3]}, {"atom": "O61", "bonds_angstrom": {"Al251": 2.008, "In5": 2.151, "In7": 2.234}, "bond_angles_degrees": [93.8, 117.3, 144.6], "iao_charge": -0.62, "iao_charge_in_the_clean_stack": -0.83}, {"atom": "O111", "bonds_angstrom": {"Al251": 1.807, "In51": 2.136, "In15": 2.351}, "bond_angles_degrees": [90.1, 105.7, 139.4], "iao_charge": -0.7, "iao_charge_in_the_clean_stack": -0.82}, {"atom": "In5", "bonds_angstrom": {"O173": 2.06, "O202": 2.084, "O61": 2.151, "F252": 2.162, "O128": 2.203, "O107": 2.312}, "iao_charge": 1.27, "iao_charge_in_the_clean_stack": 1.2}, {"atom": "O239", "bonds_angstrom": {"In11": 2.018, "In8": 2.068, "In44": 2.181}, "bond_angles_degrees": [89.7, 121.8, 129.0], "iao_charge": -0.83, "iao_charge_in_the_clean_stack": -0.82}, {"atom": "In13", "bonds_angstrom": {"O60": 2.053, "O185": 2.055, "O84": 2.147, "O56": 2.161, "O174": 2.267}, "iao_charge": 1.19, "iao_charge_in_the_clean_stack": 1.19}, {"atom": "O90", "bonds_angstrom": {"In1": 2.078, "In38": 2.142, "Hf146": 2.176}, "bond_angles_degrees": [104.1, 111.5, 112.6], "iao_charge": -0.82, "iao_charge_in_the_clean_stack": -0.81}], "new_bonds_angstrom": {"In3–F252": 2.18, "In5–O107": 2.31, "In5–F252": 2.16, "In13–O174": 2.27, "In17–O220": 2.43, "In24–O197": 2.34, "In29–O91": 2.21, "O61–Al251": 2.01, "O87–Al251": 1.83, "O107–Al251": 1.81, "O111–Al251": 1.81, "O130–Al251": 1.78, "Hf139–O220": 2.23}, "broken_bonds_angstrom": {"In5–O239": 3.86, "In13–O90": 2.98, "In18–O91": 3.26, "In23–O111": 2.81, "In24–O61": 3.16, "In29–O130": 3.45, "O129–Hf131": 3.2, "Hf139–O224": 3.16, "Hf166–O197": 3.3, "Hf169–O183": 3.49}, "largest_move_of_a_host_atom_angstrom": {"within 5 Å": 1.83, "beyond": 0.77}, "hirshfeld_spins": {"O61": 0.53, "O111": 0.4}, "hyperfine_couplings_MHz": [{"atom": "O61", "isotope": "O-17", "isotropic": -73.7, "principal_values": [-258.0, 18.0, 19.0]}, {"atom": "O111", "isotope": "O-17", "isotropic": -43.7, "principal_values": [-183.7, 25.8, 26.8]}, {"atom": "In7", "isotope": "In-115", "isotropic": -57.6, "principal_values": [-59.5, -58.8, -54.6]}, {"atom": "Al251", "isotope": "Al-27", "isotropic": -24.6, "principal_values": [-26.0, -24.3, -23.5]}], "included_correction_for_periodic_images_eV": 0.0}, {"charge": "−1", "net_spin_moment_mu_B": 0, "atoms": [{"atom": "Al251", "bonds_angstrom": {"O107": 1.818, "O111": 1.825, "O87": 1.84, "O61": 1.859, "O130": 1.898}, "iao_charge": 1.22}, {"atom": "F252", "bonds_angstrom": {"In5": 2.255, "In3": 2.264}, "bond_angles_degrees": [124.7], "iao_charge": -0.55}, {"atom": "In5", "bonds_angstrom": {"O173": 2.067, "O202": 2.071, "O61": 2.181, "O128": 2.199, "O107": 2.208, "F252": 2.255}, "iao_charge": 1.26, "iao_charge_in_the_clean_stack": 1.2}, {"atom": "O239", "bonds_angstrom": {"In11": 2.084, "In8": 2.098, "In7": 2.274}, "bond_angles_degrees": [104.1, 111.5, 116.0], "iao_charge": -0.81, "iao_charge_in_the_clean_stack": -0.82}, {"atom": "In8", "bonds_angstrom": {"O57": 2.004, "O239": 2.098, "O96": 2.114, "O79": 2.171, "O112": 2.377}, "iao_charge": 1.2, "iao_charge_in_the_clean_stack": 1.21}, {"atom": "O115", "bonds_angstrom": {"In18": 2.208, "In1": 2.221, "In13": 2.258, "In7": 2.354}, "bond_angles_degrees": [95.3, 95.4, 97.3, 101.6, 113.2, 143.9], "iao_charge": -0.82, "iao_charge_in_the_clean_stack": -0.81}, {"atom": "In13", "bonds_angstrom": {"O185": 2.099, "O60": 2.112, "O84": 2.216, "O115": 2.258, "O90": 2.278}, "iao_charge": 1.18, "iao_charge_in_the_clean_stack": 1.19}, {"atom": "O56", "bonds_angstrom": {"In31": 2.109, "Hf146": 2.193, "Hf131": 2.347}, "bond_angles_degrees": [95.1, 108.5, 132.8], "iao_charge": -0.83, "iao_charge_in_the_clean_stack": -0.8}], "new_bonds_angstrom": {"In3–F252": 2.26, "In5–O107": 2.21, "In5–F252": 2.26, "In7–O239": 2.27, "In13–O115": 2.26, "In17–O220": 2.31, "In24–O197": 2.41, "In29–O91": 2.13, "In29–O116": 2.35, "In33–O80": 2.37, "In44–O111": 2.19, "In51–O61": 2.2, "O61–Al251": 1.86, "O87–Al251": 1.84, "O107–Al251": 1.82, "O111–Al251": 1.82, "O130–Hf139": 2.18, "O130–Al251": 1.9, "Hf139–O220": 2.24, "Hf141–O174": 2.44, "Hf169–O218": 2.79}, "broken_bonds_angstrom": {"In5–O239": 3.35, "In8–O115": 2.97, "In13–O56": 2.52, "In18–O91": 3.14, "In24–O61": 3.68, "In29–O87": 2.83, "In29–O130": 3.76, "In37–O80": 2.76, "In44–O239": 3.66, "In51–O111": 2.62, "O129–Hf131": 3.14, "Hf139–O224": 3.88, "Hf139–O243": 3.26, "Hf141–O188": 3.08, "Hf166–O197": 3.48, "Hf169–O183": 3.61}, "largest_move_of_a_host_atom_angstrom": {"within 5 Å": 1.82, "beyond": 1.02}, "included_correction_for_periodic_images_eV": -0.07}], "higher_forms_with_the_passivant": {"charge +1": {"HSE06": [{"eV_higher": 0.03, "net_spin_moment_mu_B": 0, "new_bonds_angstrom": {"In5–O89": 2.21, "In5–O104": 2.21, "In5–O112": 2.28, "In6–O100": 2.42, "In13–O174": 2.18, "In23–O78": 2.23, "In30–F252": 2.22, "In33–O80": 2.36, "In41–O86": 2.25, "In44–O111": 2.16, "In44–O117": 2.34, "In49–O223": 2.4, "In52–O128": 2.43, "O61–O202": 1.47, "O107–Al251": 1.85, "O111–Al251": 1.84, "O130–Al251": 1.91, "O220–Al251": 1.81, "Al251–F252": 1.82}, "broken_bonds_angstrom": {"In5–O61": 2.79, "In5–O128": 4.09, "In13–O90": 2.84, "In15–O111": 3.03, "In19–O213": 2.62, "In20–O117": 2.8, "In23–O111": 3.36, "In24–O174": 2.67, "In30–O86": 3.03, "In37–O80": 2.91, "In43–O100": 2.78, "In44–O112": 3.18, "In44–O239": 3.15, "In45–O223": 3.46, "O129–Hf131": 3.18, "Hf169–O183": 3.1}}], "r²SCAN": [{"eV_higher": 0.06, "net_spin_moment_mu_B": 0, "new_bonds_angstrom": {"In3–F252": 2.18, "In5–O107": 2.32, "In5–F252": 2.14, "In13–O174": 2.29, "In17–O220": 2.39, "In24–O197": 2.33, "In29–O91": 2.17, "O61–O111": 1.5, "O87–Al251": 1.78, "O107–Al251": 1.76, "O111–Al251": 1.84, "O130–Al251": 1.72, "Hf139–O220": 2.28}, "broken_bonds_angstrom": {"In5–O239": 3.88, "In13–O90": 2.89, "In18–O91": 3.27, "In23–O111": 3.49, "In24–O61": 3.16, "In29–O130": 3.69, "O129–Hf131": 3.16, "Hf139–O224": 2.97, "Hf166–O197": 3.29, "Hf169–O183": 3.47}}, {"net_spin_moment_mu_B": 0, "new_bonds_angstrom": {"In5–F252": 2.19, "In16–O184": 2.28, "In23–O78": 2.49, "O61–O111": 1.5, "O107–Al251": 1.82, "O111–Al251": 1.92, "O130–Al251": 1.86, "Hf138–O227": 2.46, "O220–Al251": 1.8, "Al251–F252": 1.93}, "broken_bonds_angstrom": {"In5–O239": 3.0, "In8–O96": 2.7, "In15–O111": 2.77, "In23–O111": 3.86, "Hf138–O184": 2.93}}, {"eV_higher": 0.64, "net_spin_moment_mu_B": 0, "new_bonds_angstrom": {"In3–F252": 2.27, "In5–O89": 2.2, "In5–O104": 2.17, "In5–O112": 2.47, "In16–O184": 2.39, "In23–O78": 2.23, "In33–O80": 2.43, "In38–O225": 2.47, "In41–O86": 2.28, "In44–O111": 2.17, "In44–O117": 2.26, "In46–O220": 2.32, "In49–O223": 2.37, "O61–O202": 1.51, "O87–Al251": 1.96, "O107–Al251": 1.82, "O111–Al251": 1.85, "O130–Al251": 1.83, "Hf139–O250": 2.65, "Al251–F252": 1.84}, "broken_bonds_angstrom": {"In3–O185": 2.9, "In5–O61": 2.74, "In5–O128": 3.99, "In17–O126": 2.83, "In20–O117": 2.74, "In23–O111": 3.19, "In30–O86": 2.97, "In37–O80": 2.75, "In44–O112": 3.39, "In44–O239": 3.51, "In45–O223": 3.48, "In46–O225": 3.1, "O129–Hf131": 2.97, "Hf169–O183": 2.91}}, {"eV_higher": 0.9, "net_spin_moment_mu_B": 0, "new_bonds_angstrom": {"In3–F252": 2.28, "O61–Al251": 1.87, "O87–Al251": 2.04, "O107–Al251": 1.86, "O111–Al251": 1.84, "O130–O220": 1.48, "Hf138–O227": 2.54, "Hf139–O220": 2.41, "Hf139–O250": 2.25, "Hf169–O218": 2.75, "O220–Al251": 2.0, "Al251–F252": 1.97}, "broken_bonds_angstrom": {"In3–O220": 3.31, "In24–O61": 2.89, "O129–Hf131": 3.05, "Hf139–O224": 3.47, "Hf166–O197": 2.99, "Hf169–O183": 3.21}}]}, "charge 0": {"HSE06": [{"net_spin_moment_mu_B": 1, "new_bonds_angstrom": {"In3–F252": 2.19, "In5–O107": 2.3, "In5–F252": 2.17, "In13–O174": 2.26, "In17–O220": 2.46, "In24–O197": 2.3, "In29–O91": 2.19, "In33–O80": 2.43, "In51–O61": 2.25, "O61–Al251": 1.9, "O87–Al251": 1.83, "O107–Al251": 1.82, "O111–Al251": 1.84, "O130–Al251": 1.82, "Hf139–O220": 2.22}, "broken_bonds_angstrom": {"In5–O239": 3.73, "In13–O90": 2.97, "In18–O91": 3.28, "In24–O61": 3.53, "In29–O87": 2.51, "In29–O130": 3.49, "In37–O80": 2.61, "In51–O111": 2.52, "O129–Hf131": 3.22, "Hf139–O224": 3.21, "Hf166–O197": 3.33, "Hf169–O183": 3.52}}], "r²SCAN": [{"eV_higher": 0.08, "net_spin_moment_mu_B": 1, "new_bonds_angstrom": {"In3–F252": 2.18, "In5–O107": 2.31, "In5–F252": 2.18, "In13–O174": 2.3, "In17–O220": 2.44, "In24–O197": 2.3, "In29–O91": 2.2, "In33–O80": 2.43, "In51–O61": 2.28, "O61–Al251": 1.9, "O87–Al251": 1.83, "O107–Al251": 1.82, "O111–Al251": 1.84, "O130–Al251": 1.82, "Hf139–O220": 2.24}, "broken_bonds_angstrom": {"In5–O239": 3.68, "In13–O90": 2.86, "In18–O91": 3.27, "In24–O61": 3.49, "In29–O130": 3.49, "O129–Hf131": 3.18, "Hf139–O224": 3.19, "Hf166–O197": 3.32, "Hf169–O183": 3.52}}, {"eV_higher": 0.65, "net_spin_moment_mu_B": 1, "new_bonds_angstrom": {"In5–F252": 2.22, "In16–O184": 2.37, "O107–Al251": 1.88, "O111–Al251": 1.83, "O130–Al251": 1.89, "Hf138–O227": 2.5, "O220–Al251": 1.82, "Al251–F252": 1.94}, "broken_bonds_angstrom": {"In5–O239": 2.96, "In8–O96": 2.62, "In23–O111": 3.34, "In46–O225": 3.14}}, {"eV_higher": 0.68, "net_spin_moment_mu_B": 1, "new_bonds_angstrom": {"In13–O174": 2.44, "In16–O184": 2.47, "O107–Al251": 1.88, "O111–Al251": 1.81, "O130–Al251": 1.92, "Hf138–O227": 2.51, "O220–Al251": 1.83, "Al251–F252": 1.89}, "broken_bonds_angstrom": {"In23–O111": 3.19, "In46–O225": 3.05, "O129–Hf131": 3.03, "Hf169–O183": 2.95}}]}, "charge −1": {"HSE06": [{"eV_higher": 0.04, "net_spin_moment_mu_B": 0, "new_bonds_angstrom": {"In3–F252": 2.22, "In5–O107": 2.2, "In5–F252": 2.21, "In13–O174": 2.32, "In17–O220": 2.27, "In24–O197": 2.5, "In29–O91": 2.22, "In44–O111": 2.15, "In51–O61": 2.14, "O61–Al251": 1.87, "O87–Al251": 1.85, "O107–Al251": 1.88, "O111–Al251": 1.83, "O130–Hf139": 2.08, "O130–Al251": 1.83, "Hf139–O220": 2.28, "Hf169–O218": 2.8}, "broken_bonds_angstrom": {"In5–O239": 3.75, "In8–O112": 2.63, "In13–O90": 2.75, "In18–O91": 3.17, "In21–O113": 2.66, "In24–O61": 3.7, "In29–O130": 3.53, "In44–O130": 2.88, "In51–O111": 3.03, "O129–Hf131": 3.18, "Hf139–O224": 3.81, "Hf139–O243": 3.14, "Hf166–O197": 3.41, "Hf169–O183": 3.58}}], "r²SCAN": [{"eV_higher": 0.04, "net_spin_moment_mu_B": 0, "new_bonds_angstrom": {"In3–F252": 2.21, "In5–O107": 2.2, "In5–F252": 2.21, "In13–O174": 2.4, "In17–O220": 2.24, "In29–O91": 2.24, "In33–O80": 2.47, "In44–O111": 2.16, "In51–O61": 2.16, "O61–Al251": 1.88, "O87–Al251": 1.86, "O107–Al251": 1.89, "O111–Al251": 1.84, "O130–Hf139": 2.11, "O130–Al251": 1.82, "Hf139–O220": 2.31, "Hf169–O218": 2.8}, "broken_bonds_angstrom": {"In5–O239": 3.73, "In8–O112": 2.63, "In13–O90": 2.59, "In18–O91": 3.16, "In24–O61": 3.66, "In29–O130": 3.55, "In44–O130": 2.92, "In51–O111": 2.99, "O129–Hf131": 3.17, "Hf139–O224": 3.72, "Hf166–O197": 3.4, "Hf169–O183": 3.58}}, {"eV_higher": 0.27, "net_spin_moment_mu_B": 0, "new_bonds_angstrom": {"In3–F252": 2.19, "In5–O107": 2.31, "In5–F252": 2.2, "In13–O174": 2.31, "In17–O220": 2.42, "In24–O197": 2.32, "In29–O91": 2.24, "In33–O80": 2.36, "In51–O61": 2.27, "O61–Al251": 2.0, "O87–Al251": 1.85, "O107–Al251": 1.86, "O111–Al251": 1.84, "O130–Al251": 1.81, "Hf139–O220": 2.22}, "broken_bonds_angstrom": {"In5–O239": 3.7, "In13–O90": 2.84, "In18–O91": 3.28, "In24–O61": 3.37, "In29–O130": 3.3, "In37–O80": 2.69, "In51–O83": 2.74, "O129–Hf131": 3.17, "Hf139–O224": 3.27, "Hf166–O197": 3.32, "Hf169–O183": 3.51}}, {"eV_higher": 0.51, "net_spin_moment_mu_B": 0, "new_bonds_angstrom": {"In3–F252": 2.23, "In16–O184": 2.32, "In20–O225": 2.42, "In23–O78": 2.3, "In38–O225": 2.19, "In41–O86": 2.45, "In44–O111": 2.16, "In46–O220": 2.15, "In51–O61": 2.33, "O61–Al251": 1.92, "O87–Al251": 1.96, "O107–Al251": 1.86, "O111–Al251": 1.91, "O130–Al251": 1.97, "Hf138–O227": 2.46, "Hf139–O250": 2.25, "Hf169–O218": 2.75, "Al251–F252": 1.87}, "broken_bonds_angstrom": {"In3–O185": 3.02, "In17–O225": 3.56, "In20–O117": 3.26, "In23–O96": 2.83, "In23–O111": 2.87, "In24–O61": 3.08, "In42–O81": 2.82, "In44–O239": 3.63, "In46–O225": 3.27, "In51–O83": 2.96, "Hf139–O224": 3.33, "Hf166–O197": 2.97, "Hf169–O183": 3.16}}, {"eV_higher": 0.84, "net_spin_moment_mu_B": 0, "new_bonds_angstrom": {"In13–O174": 2.37, "In51–O61": 2.31, "O61–Al251": 2.04, "O87–Al251": 2.01, "O107–Al251": 1.86, "O111–Al251": 1.88, "O130–Al251": 1.94, "Hf138–O227": 2.63, "Hf139–O220": 2.25, "Hf169–O218": 2.81, "Al251–F252": 1.86}, "broken_bonds_angstrom": {"In13–O90": 2.64, "In24–O61": 3.07, "In51–O83": 2.84, "O129–Hf131": 3.16, "Hf139–O224": 3.24, "Hf166–O197": 3.16, "Hf169–O183": 3.29}}, {"eV_higher": 0.97, "net_spin_moment_mu_B": 0, "new_bonds_angstrom": {"In3–F252": 2.29, "In17–O220": 2.21, "O61–Al251": 1.98, "O87–Al251": 2.02, "O107–Al251": 1.93, "O111–Al251": 1.89, "O130–Al251": 1.95, "Hf156–O220": 2.54, "Al251–F252": 1.87}}, {"eV_higher": 1.07, "net_spin_moment_mu_B": 0, "new_bonds_angstrom": {"In3–F252": 2.35, "In13–O174": 2.15, "In16–O184": 2.39, "In42–O209": 2.31, "In51–O61": 2.29, "O107–Al251": 1.88, "O111–Al251": 1.82, "O130–Al251": 1.86, "Hf138–O227": 2.45, "O220–Al251": 1.81, "Al251–F252": 1.91}, "broken_bonds_angstrom": {"In3–O185": 2.84, "In13–O90": 3.05, "In24–O68": 2.73, "In24–O174": 2.88, "In42–O81": 2.85, "In51–O83": 3.15, "O129–Hf131": 3.02, "Hf169–O183": 3.08}}, {"eV_higher": 1.14, "net_spin_moment_mu_B": 0, "new_bonds_angstrom": {"In3–F252": 2.11, "In17–O220": 2.15, "In21–F252": 2.26, "O61–Al251": 1.98, "O87–Al251": 1.87, "O107–Al251": 1.87, "O111–Al251": 1.83, "O130–Al251": 1.93, "Hf156–O220": 2.28}, "broken_bonds_angstrom": {"In23–O111": 2.74}}]}}, "charges_tried_and_not_held_with_the_passivant": {"r²SCAN": {"+2": "the charge or a change of bonds went elsewhere in the stack"}}, "run_times": ["r²SCAN relaxation in our DFT code, 64 runs (250 to 251 atoms): 114 to 1,490 s each on 16 vCPUs (AMD EPYC, Intel Xeon, Intel Xeon Platinum 8488C).", "search of the defect's forms with the learned potential PET-MAD, 6 runs (250 to 251 atoms): 202 to 830 s each on 16 vCPUs (AMD EPYC, Intel Xeon).", "r²SCAN single point with a search for lower states in our DFT code, 8 runs (250 to 251 atoms): 163 to 282 s each on 32 vCPUs (AMD EPYC, Intel Xeon).", "r²SCAN rough single points on the proposed forms in our DFT code, 16 runs (250 to 251 atoms): 45 to 429 s each on 16 vCPUs (AMD EPYC, Intel Xeon).", "relaxations with a learned potential, and not DFT, 18 runs (250 to 251 atoms): 9 to 22 s each on one shared H100.", "HSE06 relaxation in our DFT code, 4 runs (250 to 251 atoms): 23 to 29 s each on one H200.", "HSE06 single point with a search for lower states in our DFT code, 3 runs (250 to 251 atoms): 55 to 59 s each on one H200.", "HSE06 relaxation in our DFT code, 9 runs (250 to 251 atoms): 473 to 2,651 s each on 32 vCPUs (AMD EPYC, AMD EPYC 9755, Intel Xeon).", "HSE06 single point with a search for lower states in our DFT code, 3 runs (250 atoms): 1,408 to 4,605 s each on 32 vCPUs (AMD EPYC, Intel Xeon).", "HISS single point with a search for lower states in our DFT code, 3 runs (250 atoms): 2,090 to 2,955 s each on 32 vCPUs (AMD EPYC, AMD EPYC 9755, Intel Xeon).", "HISS single point with a search for lower states in our DFT code (250 atoms): 83 s on one H200.", "TASK single point with a search for lower states in our DFT code, 4 runs (250 atoms): 154 to 476 s each on 32 vCPUs (AMD EPYC, AMD EPYC 9755, Intel Xeon).", "r²SCAN relaxation in our DFT code, 19 runs (250 to 251 atoms): 14 to 58 s each on one H100.", "r²SCAN single point with a search for lower states in our DFT code, 4 runs (251 atoms): 18 to 30 s each on one H100.", "HSE06 relaxation in our DFT code, 7 runs (251 atoms): 26 to 104 s each on one H100.", "HSE06 single point with a search for lower states in our DFT code, 4 runs (251 atoms): 58 to 63 s each on one H100.", "HISS single point with a search for lower states in our DFT code, 3 runs (251 atoms): 76 to 80 s each on one H100.", "TASK single point with a search for lower states in our DFT code, 3 runs (251 atoms): 18 to 21 s each on one H100."]}